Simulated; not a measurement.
{"formula": "InTiF4", "space_group": "C2/c", "property": "band gap", "method": {"name": "HSE06, without phonons or spin–orbit coupling", "program": "dft", "known_error": "In our tests on 44 magnetic insulators of 3d metals, HSE06 missed the measured gap, mostly an edge of absorption, by 0.7 eV on average, and was usually too wide."}, "notes": ["The least direct gap is taken within one spin.", "Excitations within a partly filled d shell can absorb light far below this gap.", "HSE06 with spin–orbit coupling isn't set up here for magnets.", "Spin–orbit coupling, which is left out, may change this gap.", "Coordinates of k are in the reciprocal axes of the conventional cell.", "The remaining notes are on the crystal's structure and ground state.", "r²SCAN+U can choose the wrong magnetic order, or give one to a crystal that really has none.", "A U can give moments to a compound with one d electron that really has none, as it does the metal SrVO₃, and VO₂, whose ions really pair."], "caution": "The crystal's structure or ground state is in some doubt; see the notes after the results.", "values": {"band_gap_eV": 3.0, "gap_type": "indirect", "valence_top_at": "zone-boundary point k = (1, 0, 0)", "conduction_bottom_at": "Γ", "least_direct_gap_eV": 3.04, "least_direct_gap_at": "Γ", "band_gap_with_spin_orbit_eV": null, "sizes_of_the_largest_moments_within_atomic_spheres_μB": {"Ti": 0.72}}, "structure": {"cell": {"a": 13.225, "b": 5.167, "c": 5.621, "beta": 107.71}, "sites": [["In", "4e", 0, 0.2304, 0.25], ["Ti", "4c", 0.25, 0.25, 0], ["F", "8f", 0.1102, 0.3936, 0.9392], ["F", "8f", 0.207, 0.0546, 0.6734]], "relaxed_in": "r²SCAN+U (U = 1.4 eV on Ti)", "starting_structure": "a calculated one from the Open Quantum Materials Database"}, "ground_state": {"method": "r²SCAN+U", "program": "dft", "energy_above_hull_meV_per_atom": 0, "band_gap_eV": 1.77, "magnetic_order": "ferromagnetic", "kind_of_order_is_decided_in_this_method": false}, "notes_on_the_results": {"notes": ["Both edges belong to the majority spin.", "The remaining notes are on the crystal's structure and ground state.", "The magnetic order is undecided, since the lowest states are too close to rank with confidence."]}, "run_times": {"this_property": ["HSE06 single point with band energies (12 atoms, 48 k-points, bands at 3 k-points, spin-polarised): 26 s on 16 vCPUs (AMD EPYC)."]}}